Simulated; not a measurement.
{"formula": "CuNiO2", "space_group": "C2/m", "property": "surface energy and band edges", "of": {"face": "(1 0 0)", "termination": "O, with CuNi at 0.39 Å beneath it as cut"}, "method": {"name": "r²SCAN+U (U = 2.4 eV on Ni) on a slab, with HSE06 for the band edges that are marked so", "program": "dft", "known_error": "Magnets with a gap are untested, and on ten faces of other crystals ionisation energies were on average 0.8 eV too low in r²SCAN and 0.4 eV off in HSE06, and up to 1.7 and 1.1 too low. No slab in those tests had a U."}, "notes": ["The slab was started in the crystal's magnetic order, and no other was tried at the face.", "The band edges are the crystal's own, and leave out the face's states in the gap.", "The moments are sizes, for each element's outermost atoms, however deep those lie. Each is within a sphere whose radius is about 0.4 of its atom's shortest bond, so a change in that bond at the face changes the value by that alone.", "The cut breaks 12.6 Ni–O (2.06 Å) bonds per nm², besides 12.6 Cu–O (2.82 Å) contacts, for the two new faces together.", "With a U, the d or f electrons at a face may have several states, and no other was sought.", "The slab is bare and stoichiometric. A learned potential (PET-OMat) chose its cut and starting positions, from which r²SCAN+U relaxed it, with its middle held. A reconstruction may have been missed.", "The remaining notes are on the crystal's structure and ground state.", "r²SCAN binds monovalent Cu in oxides too weakly against divalent Cu and the metal, by about 0.1 eV for each Cu atom in our test against measurement. So it makes Cu₂O unstable against CuO and Cu, though the real one is stable.", "r²SCAN+U can choose the wrong magnetic order, or give one to a crystal that really has none."], "caution": "The crystal's structure or ground state is in some doubt; see the notes after the results.", "values": {"surface_energy_J_per_m2": 0.79, "ionisation_energy_eV": 5.1, "electron_affinity_eV": 3.95, "ionisation_energy_hse06_eV": 5.79, "electron_affinity_hse06_eV": 2.77, "gap_at_face_eV": 0.89, "empty_surface_states_below_conduction_bottom_eV": 0.27, "tensile_surface_stress_averaged_over_directions_N_per_m": 1.3, "outer_atoms_move_out_from_slab_middle_A": {"O": -0.18}, "moment_within_spheres_of_topmost_atoms_μB": {"Cu": 0.61, "Ni": 1.61}, "their_moment_within_spheres_in_the_crystal_μB": {"Cu": 0.6, "Ni": 1.64}}, "structure": {"cell": {"a": 5.47, "b": 2.825, "c": 5.603, "beta": 117.26}, "sites": [["Cu", "2a", 0, 0, 0], ["Ni", "2c", 0, 0, 0.5], ["O", "4i", 0.4201, 0, 0.7312]], "relaxed_in": "r²SCAN+U (U = 2.4 eV on Ni)", "starting_structure": "a calculated one from the Materials Project", "slab": {"atoms": 40, "thickness_A": 24.3, "surface_cell": {"a": 2.83, "b": 5.6, "gamma": 90.0}}}, "ground_state": {"method": "r²SCAN+U", "program": "dft", "energy_above_hull_meV_per_atom": 31, "magnetic_order": "antiferromagnetic"}, "notes_on_the_results": {"notes": ["The remaining notes are on the crystal's structure and ground state.", "A non-collinear magnetic order, of which none was calculated, is likely to be lower.", "The crystal has moments on Cu, which has no U, and in our tests on such compounds the gap in r²SCAN+U was typically a third of HSE06's."]}, "run_times": {"this_property": ["The learned potential PET-OMat, first guess at the structure, which DFT may not use (8 atoms): 13 s on 4 vCPUs (AMD EPYC).", "The learned potential PET-OMat, screening and relaxations of candidate slabs, 3 runs (at most 96 atoms): from 40 s (1 face) to 3.7 min (14 faces) on 16 vCPUs, summing to 5.3 min.", "r²SCAN+U relaxation in a fixed cell, 6 runs (spin-polarised, cell with vacuum): from 27 s (40 atoms, 18 k-points, 3 steps) to 1.9 min (64 atoms, 16 k-points, 3 steps) on 16 vCPUs, summing to 6.0 min.", "r²SCAN+U single point, 8 runs (spin-polarised, cell with vacuum): from 10 s (40 atoms, 9 k-points) to 3.1 min (72 atoms, 25 k-points) on 16 vCPUs, summing to 11 min.", "r²SCAN+U single point, 4 runs (spin-polarised): from 19 s (8 atoms, 160 k-points) to 56 s (24 atoms, 15 k-points, cell with vacuum) on 4 vCPUs (Intel Xeon), summing to 2.9 min.", "r²SCAN+U single point with band energies, 3 runs (spin-polarised, cell with vacuum): from 2.6 min (40 atoms, 32 k-points, bands at 43 k-points) to 6.0 min (72 atoms, 25 k-points, bands at 20 k-points) on 16 vCPUs (Intel Xeon), summing to 11 min.", "r²SCAN+U single point with band energies (8 atoms, 96 k-points, bands at 1 k-point, spin-polarised): 14 s on 4 vCPUs (Intel Xeon).", "HSE06 single point with band energies (8 atoms, 96 k-points, bands at 4 k-points, spin-polarised): 10 s on 16 vCPUs (AMD EPYC).", "HSE06 single point, 3 runs (spin-polarised, cell with vacuum): from 2.5 min (40 atoms, 9 k-points) to 4.7 min (48 atoms, 9 k-points) on 16 vCPUs, summing to 11 min.", "Together these used 12 vCPU-hours.", "These runs were for 3 cuts of its faces together."]}}